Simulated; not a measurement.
{"formula": "Na2Ca3PaSe6", "space_group": "C2/m", "property": "relaxed structure and formation energy", "method": {"name": "r²SCAN+rVV10", "program": "dft", "known_error": "On compounds of Pa to Cm in our tests, with or without rVV10, it missed over 50 measured formation enthalpies by 0.07 to 0.08 eV per atom and 147 volumes by 2.2% on average. Its competing phases and elements may have used any of our builds. Put on one zero, their energies agreed within 0.13 meV per atom in nine of ten, but about one magnetic run in fifty ended in another state."}, "notes": ["A learned potential took the relaxation's first steps, and DFT finished it. No distortion of lower symmetry was looked for, except any that an order of spins or orbitals brings, so the crystal may be unstable against one.", "The values with spin–orbit coupling rest on a further run, with no atom moved and the spins started along c. All the others leave it out. With Pa to Cm we haven't tested the coupling's effect on the formation energy against measurement, and it can differ much between functionals and between programs.", "The hull is built from a list of measured and predicted phases of these elements, in the same method. Most of those were relaxed by a learned potential and then loosely by DFT, which in a few left the potential's cell as it was.", "In our tests the cohesive energies of Th to Cm missed by up to 1 eV per atom.", "A label such as Ca1 counts that element's sites, in the structure's order.", "The formation energy is relative to bcc Na, fcc Ca, tetragonal Pa and trigonal Se.", "Our list of phases has no other structure of this formula, so none was compared.", "Few compounds of Pa have been made, so a missing competing phase is likelier than usual.", "A partly filled 5f shell has several states in r²SCAN, and a calculation can end in one that is up to 0.1 eV per atom above the lowest, with another gap and another ranking of the magnetic orders.", "The moments on protactinium are the spins alone, without the orbital moment, which opposes the spin and is usually as large or larger. The real moments on protactinium, and their order, may be quite different, or they may vanish.", "Protactinium has no stable isotope, so this crystal is radioactive.", "With spin–orbit coupling a gap in r²SCAN+rVV10 is usually too narrow, so it needn't be nearer the real one than the gap without.", "r²SCAN+rVV10 can choose the wrong magnetic order, or give one to a crystal that really has none."], "caution": "Some of these results are doubtful; see the notes after them.", "structure": {"cell": {"a": 7.25, "b": 12.538, "c": 7.21, "beta": 109.57}, "sites": [["Na", "4g", 0, 0.1659, 0], ["Ca", "2c", 0, 0, 0.5], ["Ca", "4h", 0, 0.3305, 0.5], ["Pa", "2b", 0, 0.5, 0], ["Se", "4i", 0.2626, 0, 0.2476], ["Se", "8j", 0.2442, 0.3391, 0.2507]], "relaxed_in": "r²SCAN+rVV10", "before_relaxation": {"source": "a calculated one from the Alexandria database", "space_group": "C2/m", "cell": {"a": 7.334, "b": 12.677, "c": 7.273, "beta": 109.71}, "sites": [["Na", "4g", 0, 0.166, 0], ["Ca", "2c", 0, 0, 0.5], ["Ca", "4h", 0, 0.3308, 0.5], ["Pa", "2b", 0, 0.5, 0], ["Se", "4i", 0.2654, 0, 0.2465], ["Se", "8j", 0.2429, 0.3405, 0.2514]]}}, "values": {"formation_energy_eV_per_atom": -1.951, "energy_above_hull_meV_per_atom": 7, "cohesive_energy_eV_per_atom": 4.62, "band_gap_eV": 0.95, "gap_is_direct": false, "least_direct_gap_eV": 0.96, "density_g_per_cm3": 4.68, "volume_Å3_per_atom": 25.73, "magnetic_order": "ferromagnetic", "kind_of_order_is_decided_in_this_method": false, "net_moment_μB_per_formula_unit": 1.0, "formation_energy_with_spin_orbit_eV_per_atom": -1.949, "band_gap_with_spin_orbit_eV": 0.79, "dimensions_of_bonding": 3, "is_polar": false, "nearest_neighbours_Å": {"Pa–Se": 2.86, "Ca–Se": 2.92, "Na–Se": 2.98}, "neighbours": {"Na": "6 Se (2 at 2.98, 2 at 2.99 and 2 at 3.00 Å) [NaSe₆ octahedron]", "Ca1": "6 Se (4 at 2.92 and 2 at 3.04 Å) [CaSe₆ octahedron]", "Ca2": "6 Se (2 at 2.92, 2 at 2.95 and 2 at 2.99 Å) [CaSe₆ octahedron]", "Pa": "6 Se (2 at 2.86 and 4 at 2.89 Å) [PaSe₆ octahedron]", "Se1": "1 Pa at 2.86 Å, 3 Ca (2 at 2.95 and 1 at 3.04 Å) and 2 Na at 2.98 Å", "Se2": "1 Pa at 2.89 Å, 3 Ca (2 at 2.92 and 1 at 2.99 Å) and 2 Na at 2.99 and 3.00 Å"}, "lowest_mixture_of_other_formulas": [{"formula": "CaSe", "space_group": "Fm-3m", "share_of_atoms": 0.5, "formation_energy_eV_per_atom": -2.337, "structure_is_from": "the Materials Project"}, {"formula": "Na2PaSe3", "space_group": "C2/m", "share_of_atoms": 0.5, "formation_energy_eV_per_atom": -1.581, "structure_is_from": "OQMD"}], "energy_above_that_mixture_meV_per_atom": 7}, "notes_on_the_results": {"notes": ["Another state ties with parallel spins, which are shown by convention.", "Through its 6 Se, Na shares edges with 3 Na, 6 Ca and 3 Pa, and corners with 6 Ca. Through its 6 Se, each Ca shares edges with 4 Na, 6 Ca and 2 Pa, and corners with 4 Na and 2 Pa. Through its 6 Se, Pa shares edges with 6 Na and 6 Ca, and corners with 6 Ca.", "The magnetic order is undecided, since the lowest states are too close to rank with confidence. The spins lie 7.2 Å or more apart and hardly couple, so they would be paramagnetic at all but the lowest temperatures.", "The gap depends on the order: in r²SCAN+rVV10 and on the same k-points, another state, with opposed spins and no net moment, has a gap that is 0.06 eV wider.", "The band gap is indirect, from Γ to the zone-boundary point k = (0, 1, 0). Both edges of the gap belong to the majority spin. The least direct gap within one spin lies at the zone-boundary point k = (0, 1, 0). r²SCAN puts the filled 5f levels of protactinium too high and the empty ones too low, so the real gap may be much wider than r²SCAN's. Here k is in the reciprocal axes of the conventional cell."]}, "run_times": {"relaxation_and_ground_state": ["The learned potential PET-MAD, first guess at the structure, which DFT may not use (12 atoms): 9 s on 4 vCPUs (AMD EPYC).", "r²SCAN+rVV10 single point, 2 runs (12 atoms): 26 s (36 k-points, spin-polarised) and 26 s (4×4×4 k-mesh, light settings) on 4 vCPUs (Intel Xeon).", "r²SCAN+rVV10 single point, 10 runs (spin-polarised): from 15 s (12 atoms, 4×4×4 k-mesh, light settings) to 42 s (24 atoms, 75 k-points) on 16 vCPUs (Intel Xeon), summing to 4.5 min.", "r²SCAN+rVV10 relaxation (12 atoms, 4×4×4 k-mesh, spin-polarised, 5 steps): 17 s on 16 vCPUs (Intel Xeon).", "r²SCAN+rVV10 single point with band energies, 3 runs (12 atoms, spin-polarised): from 11 s (36 k-points, bands at 16 k-points) to 42 s (150 k-points, bands at 152 k-points) on 16 vCPUs (Intel Xeon), summing to 79 s.", "r²SCAN+rVV10+SOC single point with band energies, 2 runs (12 atoms, 36 k-points): 21 s (with a search for the band edges over many further k-points) and 40 s (bands at 16 k-points) on 16 vCPUs.", "Together these used 2.0 vCPU-hours."]}}